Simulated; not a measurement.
{"formula": "BaO", "space_group": "Fm-3m", "property": "point defect", "of": {"defect": "K on Ba's site"}, "method": {"name": "r²SCAN supercell at one k-point, searched from several starting structures in PBEsol, relaxed in VASP, given its energies by single points in our DFT code, corrected for its size, and set against HSE06's band edges", "program": "VASP 6.6.1 for the supercells' structures, with our DFT code for their energies, our DFT code for the band edges and the permittivity, and pydefect 0.10.1 for the correction", "known_error": "Twenty-four acceptors' levels were 0.26 eV from measured ones on average, and mostly too deep, and localised holes were up to 0.8 eV too deep; formation energies were 0.5 eV off for Schottky and Frenkel pairs, nearly all in halides, and a like calculation of neutral oxygen vacancies was 0.8 eV off. All those tests but the oxygen vacancies' had VASP's energies for the supercells, and not our DFT code's. The cells weren't relaxed again in our DFT code, which would usually change the energies only slightly."}, "notes": ["Charges from +1 to −1 were calculated, in a supercell of 54 atoms whose images lie 11.8 Å apart. There, at one mean-value k-point, away from Γ, VASP relaxed eight defect structures with PBEsol, and then, with r²SCAN, the best at each charge that the defect held. A relaxation stops, often at its first step in the second functional, once it is predicted to gain under 4 meV more in the first or 8 meV in the second, and that gain is counted. One that runs out of steps may have up to 50 meV left. The size correction (after Kumagai and Oba) uses a static permittivity of 59.", "The remaining notes are on the crystal's structure and ground state.", "The gap in r²SCAN is typically 20 to 30% too narrow, by our tests."], "caution": "Some of these results are doubtful; see the notes after them.", "structure": {"cell": {"a": 5.544}, "sites": [["Ba", "4a", 0, 0, 0], ["O", "4b", 0.5, 0.5, 0.5]], "relaxed_in": "r²SCAN", "starting_structure": "a measured one from the Crystallography Open Database"}, "values": {"host_band_gap_eV": 3.32, "stable_charges": [0, -1], "further_charges_may_be_stable": true, "transition_levels": [{"charges": "0/-1", "above_valence_band_eV": 0.34, "below_conduction_band_eV": 2.98}], "formation_energy_with_fermi_level_at_valence_band_top_eV": {"+1": 0.99, "0": 0.71, "-1": 1.05}, "formation_energy_with_fermi_level_in_mid_gap_eV": -0.61, "growth_for_these_energies": {"favours_the_defect": "most", "chemical_potentials_from_elements_at_0_K_eV": {"K": -1.26, "Ba": -4.42}, "in_equilibrium_with": ["solid K₂O₂ from the Materials Project"]}, "unpaired_electrons": {"0": 1, "-1": 0}}, "ground_state": {"method": "r²SCAN", "program": "our DFT code", "energy_above_hull_meV_per_atom": 0, "magnetic_order": "none"}, "notes_on_the_results": {"notes": ["Aligned by the mean electrostatic potential, HSE06's valence-band top lies 0.71 eV below r²SCAN's, and its conduction-band bottom 0.29 eV above r²SCAN's, whose gap is 2.32 eV with the supercell's settings. Unless it is said below, a deep level stays put while those edges move, so its depth changes by that edge's shift.", "The formation energies and levels are from single points in our DFT code with r²SCAN, at the same k-point, on the structures that VASP relaxed: the perfect cell's and the defect's at charges of +1 and −1, and also as the trapped hole distorts it. The elements' energies are our DFT code's too, as the chemical potentials are. The structures, the spins, the orbitals that decide which states count and the relaxation that follows a capture are VASP's. So are r²SCAN's own gap and band edges above, and the energy by which the perfect crystal traps a carrier, which therefore compares only roughly with the energies here.", "At the level (0/−1) the hole is localised on a single O (one with 5 Ba and 1 K neighbours), though it is at the point of spreading. Its energy is taken from the orbital that it empties, in the distorted cell with that orbital filled, since r²SCAN would spread it out, and moves with the valence-band top from r²SCAN to HSE06. It isn't known whether the defect can turn positive, since no starting structure put a second hole into the first one's distortion.", "At a charge of −1, it has 6 O at 2.89 Å, where Ba had 6 O at 2.77 Å. At a charge of 0 the defect has the localised hole. 62% of its orbital is on one O, with 23% in all on two more O, up to 5.4 Å away. The first O's 5 bonds to Ba, of 2.66 to 2.75 Å, lengthen by between 0.02 and 0.23 Å, and its bond to K, of 2.89 Å, shortens by 0.07 Å.", "At a charge of +1 it or the atoms near it can rearrange, but the best such structure that was found misses being stable by 0.27 eV where it comes nearest: it has 6 O at 2.52 to 2.95 Å, where Ba had 6 O at 2.77 Å, and lies 0.5 Å off the site, and 2 O atoms have moved 1.1 to 1.2 Å off their sites.", "At a charge of 0 the defect can capture an electron from the conduction-band bottom, which frees 2.99 eV. Its luminescence isn't settled, since no structure was found in which the atoms are at rest and the carrier is still tightly trapped in the same way.", "By this method a hole also traps itself in the perfect crystal, by 0.15 eV, so no more than the rest of its depth binds it to the defect.", "O₂ is taken as no richer than at 1000 K and 1 bar, and all else is at 0 K. With the Fermi level less than 2.27 eV below the conduction-band bottom its energy is below zero, so it would form until it had pushed the Fermi level back.", "Only the nearest neighbours are listed, so longer bonds may be left out. HSE06 often makes so wide a gap too narrow, by a few tenths of an eV or, in the widest, by over 2 eV, so levels may lie further from one edge or both than is given, and one just inside the true gap may be missed. The edges' error also passes into the formation energies of charged states, and of those with a shallow or localised carrier."]}, "run_times": {"this_property": ["Our DFT code, r²SCAN single point, 5 runs: from 3 s (2 atoms, 6×6×6 k-mesh) to 49 s (54 atoms, 1 k-point, charged cell) on 4 vCPUs (Intel Xeon), summing to 2.2 min.", "Our DFT code, HSE06 single point (2 atoms, 6×6×6 k-mesh): 3 s on 16 vCPUs (AMD EPYC).", "Our DFT code, r²SCAN single point with band energies, 2 runs (2 atoms, 432 k-points): 3 s (bands at 4 k-points) and 3 s (bands at 37 k-points) on 4 vCPUs (Intel Xeon).", "Our DFT code, r²SCAN DFPT Γ-point phonons, permittivity and Born charges with their ground state (2 atoms, 7×7×7 k-mesh, further k-points of its own for the field's response): 7 s on 4 vCPUs (Intel Xeon).", "pydefect, finite-size charge corrections, 12 runs: 1 to 4 s each on 4 vCPUs, summing to 27 s.", "Its runs, timed or not, include those on the perfect crystal, and any on an element, but not those behind its hull of competing phases."]}}